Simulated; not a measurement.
{"material": "amorphous SiO₂/largely crystalline HfO₂ with an oxide layer of 75% Ba and 25% Ta", "family": "dipole layers between amorphous silica and largely crystalline hafnia", "design": {"dopant": "Ta", "codopant": "Ba", "share": 75}, "added_cations_1e14_per_cm2": {"Ba": 5.44, "Ta": 1.81}, "method": "Learned potentials made this structure. NEP89 quenched the two films, and PET-MAD relaxed them, and then, with every mass set to 25 u, melted the middle of the stack at 5000 K, held it at 3200 K for 4.5 ps, cooled it to 1400 K in 9 ps and then to 100 K, and relaxed it. r²SCAN at 500 eV (PAW, Γ point, dipole correction) then relaxed it for up to 12 steps, towards 0.12 eV/Å. Atoms tagged 0 stayed where the potentials put them, and those tagged 2 moved as one body. The undoped stacks' and crystalline oxides' values were calculated beforehand in the DFT code, with the same PAW files. A threshold shift is the vacuum step of a blank, which is the same stack with a layer of HfO₂, less this stack's.", "check_against_measurements": "This method missed its check: for six elements, differences between mean shifts were 0.32 V off, where 0.25 was allowed and predicting no change gives 0.44. That supports a large change's direction, and not its size. The other quantities are unchecked. No measured shift was compared for Ba.", "limits": "There is no silicon channel, gate metal or fixed charge, and the layer was put at the interface by hand. The potentials have no explicit long-range electrostatics. PET-MAD's energies favour large dipoles more than r²SCAN's do, so it probably exaggerates differences between layers. The slab's free faces can set its gap. The melt's height is fixed by an assumed volume for each oxide, which the added thickness mostly repeats.", "note": "This is one small glass. Its step scatters from glass to glass by 0.6 to 1.2 V, depending on the layer, so only the mean of many is a prediction. A state's shares are as the DFT code divides it among the atoms, and another division would give other shares.", "zero_of_the_shifts": "The blank only adds HfO₂ to HfO₂, which should shift nothing, yet its vacuum step lies 0.26 ± 0.05 V from that of the stack with no layer, for an unknown cause. So the zero of these shifts is unsure by about that much, and those from the blank were mostly more negative than the measured ones.", "threshold_shift_of_all_cells_V": {"mean": -1.09, "standard_error": 0.079, "cells": 127, "mean_from_the_stack_with_no_layer": -0.825}, "r2SCAN": {"vacuum_step_hafnia_less_silica_eV": 0.244, "slab_gap_eV": 3.765, "highest_filled_state_shares": {"O": 0.92, "Si": 0.0, "Hf": 0.04, "Ba": 0.04, "Ta": 0.0}, "lowest_empty_state_shares": {"O": 0.69, "Si": 0.21, "Hf": 0.01, "Ba": 0.08, "Ta": 0.01}, "threshold_shift_V": -1.658, "largest_force_left_eV_per_angstrom": 0.263, "dopants": {"Ba": {"effective_coordination_number": 5.22, "oxygen_bond_angstrom": 2.685, "share_of_its_oxygens_on_Si": 0.29, "share_of_its_oxygens_on_Hf": 0.52}, "Ta": {"effective_coordination_number": 4.52, "oxygen_bond_angstrom": 1.909, "share_of_its_oxygens_on_Si": 0.0, "share_of_its_oxygens_on_Hf": 0.6}}, "Si_O_Si_bridges": 46, "oxygens_on_one_Si": 4, "O_O_bonds": 0}, "structure_from_the_learned_potentials": {"cell_angstrom": [10.5, 10.5, 30.0], "elements": "O O O O O Si Si O Si Si Si O Si Si O O O Si O Si Si O O Si Si Si O O O O O Si O O O O O O O O Si O O O Si O O O O O O O O Si O O O Si Si O Si Si Si O Si O Si O O O O O Hf O O O Hf O Hf O O O O O O O Hf O O O Hf Hf O O O O Hf O O O O O O Hf Hf O Hf O Hf O O Hf O O Hf Hf O O Hf O Hf O Hf O Hf O Hf O O Hf O Hf O O Hf O O O O O O O Hf Hf Ba Ba O Ta Ba O Ba O O Ba O O O O O Ta O Ba O", "tags": "1010110000001111001011010011000100110011101000010101110010110100101101102112222212121122122122212121111111122221112221122112111222121212212112111111111111111111111", "positions_angstrom": [[10.104, 7.511, 11.13], [6.463, 9.793, 5.423], [8.288, 6.018, 12.379], [7.145, 3.904, 5.804], [5.841, 4.775, 12.471], [9.414, 0.764, 9.2], [5.062, 9.721, 6.261], [4.737, 3.018, 6.347], [2.286, 0.317, 6.34], [1.471, 7.931, 7.609], [6.609, 5.971, 8.696], [3.157, 4.156, 8.077], [1.877, 4.762, 12.445], [9.692, 5.944, 11.52], [1.268, 8.117, 9.206], [1.747, 3.096, 12.703], [5.326, 6.929, 8.321], [5.747, 4.28, 6.538], [2.734, 5.37, 13.594], [3.699, 2.698, 7.536], [0.549, 8.725, 10.496], [4.888, 2.539, 11.256], [3.79, 0.089, 5.704], [2.728, 2.158, 13.627], [8.681, 3.822, 6.371], [6.807, 9.943, 8.69], [10.107, 10.061, 10.115], [4.485, 9.296, 12.093], [4.597, 8.189, 6.151], [6.177, 4.528, 8.089], [0.676, 4.201, 8.715], [3.849, 1.896, 10.195], [8.748, 3.639, 7.991], [8.982, 10.395, 5.484], [0.304, 5.326, 12.491], [6.804, 5.794, 10.25], [1.889, 9.407, 7.052], [8.011, 6.479, 7.975], [9.727, 2.217, 9.941], [7.784, 0.656, 9.25], [2.15, 4.107, 9.422], [4.516, 2.015, 8.755], [2.364, 1.954, 15.153], [9.978, 0.842, 7.7], [9.97, 1.032, 6.084], [5.452, 10.163, 7.8], [8.366, 7.775, 5.661], [2.409, 2.634, 10.058], [2.732, 6.909, 7.357], [1.711, 9.2, 11.554], [0.962, 0.732, 5.476], [4.241, 2.864, 13.688], [3.439, 0.356, 10.411], [3.103, 10.066, 11.772], [9.45, 2.54, 5.724], [2.49, 1.681, 7.214], [6.158, 7.436, 12.135], [7.912, 9.303, 6.002], [6.075, 9.014, 11.692], [6.343, 9.156, 10.048], [9.066, 6.73, 6.715], [6.713, 5.974, 11.838], [4.341, 6.862, 7.012], [4.889, 5.607, 6.107], [5.486, 3.171, 12.652], [9.337, 5.275, 6.034], [9.735, 3.732, 9.253], [7.155, 9.869, 12.498], [0.046, 7.358, 7.046], [2.242, 5.024, 10.78], [9.357, 4.866, 10.346], [7.828, 9.237, 7.635], [9.525, 9.397, 23.037], [1.188, 7.574, 18.856], [3.868, 4.258, 18.876], [0.138, 0.647, 22.758], [6.856, 7.646, 24.128], [5.705, 2.397, 24.568], [4.266, 2.395, 23.048], [2.897, 9.388, 24.51], [9.216, 7.577, 18.997], [0.453, 5.897, 24.573], [1.164, 4.217, 18.819], [5.706, 5.9, 24.568], [9.138, 4.219, 18.854], [1.447, 5.883, 20.753], [6.857, 4.147, 24.133], [2.896, 5.892, 24.521], [3.968, 9.43, 20.905], [0.138, 4.145, 22.761], [9.522, 2.397, 23.04], [2.574, 7.644, 20.458], [2.86, 0.645, 22.562], [5.385, 4.145, 22.752], [2.897, 2.387, 24.526], [6.704, 5.937, 20.603], [9.524, 5.897, 23.036], [3.968, 2.409, 20.819], [0.453, 2.394, 24.577], [9.236, 9.428, 20.854], [2.839, 0.646, 12.961], [6.343, 0.64, 18.904], [7.702, 1.336, 16.375], [5.204, 2.378, 18.984], [0.003, 5.904, 19.336], [6.499, 7.673, 18.691], [10.459, 9.308, 19.175], [5.387, 7.643, 22.742], [4.268, 5.893, 23.047], [2.863, 7.633, 22.562], [8.144, 2.401, 24.505], [7.829, 7.657, 20.426], [6.717, 9.359, 20.618], [3.991, 5.838, 20.92], [1.605, 7.642, 24.147], [1.604, 4.142, 24.153], [8.113, 4.147, 22.548], [1.457, 9.369, 20.635], [5.171, 5.875, 19.206], [8.113, 0.651, 22.548], [6.854, 0.648, 24.131], [9.25, 5.859, 20.927], [2.551, 0.66, 20.462], [8.144, 9.398, 24.498], [2.596, 4.137, 20.436], [1.442, 2.432, 20.633], [7.79, 0.669, 20.382], [2.861, 4.135, 22.569], [0.454, 9.395, 24.575], [4.27, 9.393, 23.039], [9.258, 2.408, 20.82], [1.606, 0.643, 24.149], [9.1, 0.672, 18.799], [0.141, 7.648, 22.753], [7.808, 4.134, 20.414], [5.705, 9.397, 24.561], [8.145, 5.901, 24.5], [1.145, 0.646, 18.906], [8.115, 7.645, 22.546], [3.974, 7.604, 19.05], [6.726, 2.417, 20.594], [5.383, 0.647, 22.746], [0.006, 2.453, 19.143], [5.19, 9.44, 19.184], [8.856, 1.327, 12.612], [8.664, 8.17, 14.315], [10.3, 9.559, 17.107], [6.206, 7.589, 16.66], [5.672, 0.584, 15.197], [6.341, 8.489, 15.029], [3.214, 4.295, 16.179], [5.059, 2.541, 17.008], [9.651, 0.247, 14.745], [2.436, 10.463, 16.76], [5.167, 6.028, 16.92], [7.858, 6.761, 16.343], [5.053, 9.23, 17.143], [3.811, 0.597, 18.884], [10.4, 2.237, 16.995], [9.424, 0.718, 16.556], [6.771, 2.473, 13.271], [7.454, 4.032, 16.554], [6.417, 4.173, 18.841]]}, "structure_after_r2SCAN": {"cell_angstrom": [10.5, 10.5, 30.0], "elements": "O O O O O Si Si O Si Si Si O Si Si O O O Si O Si Si O O Si Si Si O O O O O Si O O O O O O O O Si O O O Si O O O O O O O O Si O O O Si Si O Si Si Si O Si O Si O O O O O Hf O O O Hf O Hf O O O O O O O Hf O O O Hf Hf O O O O Hf O O O O O O Hf Hf O Hf O Hf O O Hf O O Hf Hf O O Hf O Hf O Hf O Hf O Hf O O Hf O Hf O O Hf O O O O O O O Hf Hf Ba Ba O Ta Ba O Ba O O Ba O O O O O Ta O Ba O", "tags": "1010110000001111001011010011000100110011101000010101110010110100101101102112222212121122122122212121111111122221112221122112111222121212212112111111111111111111111", "positions_angstrom": [[9.978, 7.554, 11.056], [6.463, 9.793, 5.423], [8.179, 6.038, 12.366], [7.145, 3.904, 5.804], [5.628, 4.874, 12.354], [9.397, 0.788, 9.203], [5.062, 9.721, 6.261], [4.737, 3.018, 6.347], [2.286, 0.317, 6.34], [1.471, 7.931, 7.609], [6.609, 5.971, 8.696], [3.157, 4.156, 8.077], [1.757, 4.85, 12.372], [9.573, 5.999, 11.484], [1.238, 8.113, 9.194], [1.535, 3.198, 12.63], [5.326, 6.929, 8.321], [5.747, 4.28, 6.538], [2.613, 5.495, 13.494], [3.699, 2.698, 7.536], [0.482, 8.728, 10.466], [4.874, 2.48, 11.233], [3.79, 0.089, 5.704], [2.512, 2.207, 13.489], [8.681, 3.822, 6.371], [6.807, 9.943, 8.69], [10.082, 10.069, 10.073], [4.415, 9.371, 12.059], [4.597, 8.189, 6.151], [6.177, 4.528, 8.089], [0.676, 4.201, 8.715], [3.821, 1.868, 10.175], [8.748, 3.639, 7.991], [8.982, 10.395, 5.484], [0.202, 5.427, 12.445], [6.795, 5.836, 10.242], [1.889, 9.407, 7.052], [8.011, 6.479, 7.975], [9.706, 2.237, 9.944], [7.766, 0.675, 9.221], [2.145, 4.118, 9.414], [4.516, 2.015, 8.755], [2.156, 1.916, 14.995], [9.978, 0.842, 7.7], [9.97, 1.032, 6.084], [5.452, 10.163, 7.8], [8.366, 7.775, 5.661], [2.409, 2.655, 10.066], [2.732, 6.909, 7.357], [1.657, 9.174, 11.517], [0.962, 0.732, 5.476], [3.983, 2.98, 13.532], [3.369, 0.324, 10.285], [3.019, 10.083, 11.672], [9.45, 2.54, 5.724], [2.49, 1.681, 7.214], [6.078, 7.498, 12.102], [7.912, 9.303, 6.002], [6.005, 9.072, 11.672], [6.306, 9.171, 10.03], [9.066, 6.73, 6.715], [6.605, 6.03, 11.815], [4.341, 6.862, 7.012], [4.889, 5.607, 6.107], [5.3, 3.277, 12.612], [9.337, 5.275, 6.034], [9.728, 3.747, 9.259], [7.082, 9.945, 12.446], [0.046, 7.358, 7.046], [2.19, 5.076, 10.733], [9.305, 4.897, 10.311], [7.828, 9.237, 7.635], [8.87, 9.531, 22.618], [0.617, 7.705, 18.429], [3.314, 4.33, 18.495], [-0.518, 0.781, 22.339], [6.201, 7.781, 23.71], [5.05, 2.531, 24.149], [3.61, 2.529, 22.629], [2.242, 9.522, 24.091], [8.63, 7.698, 18.613], [-0.203, 6.031, 24.155], [0.602, 4.373, 18.419], [5.05, 6.034, 24.149], [8.567, 4.358, 18.49], [0.824, 6.024, 20.365], [6.202, 4.282, 23.715], [2.24, 6.026, 24.103], [3.342, 9.585, 20.467], [-0.517, 4.279, 22.342], [8.867, 2.531, 22.621], [1.971, 7.777, 20.046], [2.204, 0.779, 22.144], [4.73, 4.279, 22.333], [2.241, 2.522, 24.108], [6.071, 6.099, 20.21], [8.868, 6.031, 22.618], [3.34, 2.52, 20.406], [-0.202, 2.528, 24.158], [8.605, 9.579, 20.426], [2.709, 0.734, 12.769], [5.805, 0.743, 18.422], [7.53, 1.161, 15.456], [4.653, 2.504, 18.605], [-0.588, 6.037, 18.955], [5.952, 7.816, 18.26], [9.856, 9.422, 18.785], [4.731, 7.777, 22.323], [3.613, 6.027, 22.628], [2.207, 7.767, 22.143], [7.489, 2.535, 24.087], [7.22, 7.792, 20.031], [6.091, 9.491, 20.2], [3.351, 5.954, 20.49], [0.95, 7.776, 23.728], [0.948, 4.276, 23.734], [7.458, 4.281, 22.13], [0.84, 9.517, 20.205], [4.571, 5.981, 18.813], [7.457, 0.785, 22.13], [6.198, 0.782, 23.712], [8.61, 5.994, 20.516], [1.952, 0.791, 20.002], [7.489, 9.532, 24.079], [1.988, 4.258, 20.033], [0.825, 2.536, 20.194], [7.2, 0.788, 19.952], [2.205, 4.269, 22.15], [-0.201, 9.529, 24.156], [3.614, 9.527, 22.621], [8.622, 2.531, 20.403], [0.95, 0.777, 23.73], [8.541, 0.822, 18.348], [-0.514, 7.782, 22.334], [7.202, 4.283, 20.016], [5.05, 9.531, 24.142], [7.49, 6.035, 24.082], [0.556, 0.751, 18.357], [7.46, 7.779, 22.127], [3.409, 7.739, 18.676], [6.111, 2.527, 20.158], [4.728, 0.781, 22.327], [-0.603, 2.622, 18.747], [4.584, 9.58, 18.767], [8.629, 1.448, 12.723], [8.425, 8.272, 14.402], [9.642, 9.506, 16.707], [5.662, 7.638, 16.324], [5.161, 0.651, 15.013], [6.068, 8.685, 14.824], [2.668, 4.35, 15.951], [4.732, 2.693, 16.634], [10.029, 0.478, 14.576], [1.882, 10.198, 16.298], [4.51, 6.162, 16.557], [7.252, 6.661, 16.011], [4.398, 9.257, 16.725], [3.247, 0.73, 18.427], [9.736, 2.581, 16.646], [9.157, 0.842, 16.206], [6.566, 2.692, 13.339], [7.011, 4.003, 16.164], [5.853, 4.33, 18.456]]}, "run_times": ["melt and quench of 2 cells with the learned potential PET-MAD, 64 runs (163 atoms): 2,052 to 5,131 s each on 4 vCPUs (AMD EPYC, Intel Xeon).", "r²SCAN relaxation, 128 runs (163 atoms): 124 to 1,197 s each on 16 vCPUs (AMD EPYC, Intel Xeon).", "HSE06 single point, 4 runs (163 atoms): 412 to 1,347 s each on 16 vCPUs (AMD EPYC, Intel Xeon)."]}